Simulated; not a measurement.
{"material": "amorphous Zr₁O₁.₇₁N₀.₁₉ on GaAs", "family": "amorphous insulators on silicon, germanium and other cubic channels", "design": {"channel": "GaAs", "host": "Zr", "guest": null, "share": 0.5, "nitrogen": 0.1}, "what": "one periodic stack of amorphous Zr₁O₁.₇₁N₀.₁₉ and GaAs(001), with two interfaces", "formula": "Ga48Zr44As40N10O85", "method": "A stack is periodic, with two abrupt interfaces on GaAs(001), and has no native oxide, interlayer, hydrogen or fixed charge. Both of the channel's faces end in Ga. The insulator has just enough extra anions to take the electrons of the faces' cut bonds. The insulator was melted and quenched between the faces by the learned potential PET-MAD, with every mass set to 25 u, under restraints that keep the channel whole, its back bonds free of anions, the anions apart and the film unpolarised. Then r²SCAN relaxed it for up to about eight steps at one k-point, with the channel's inner planes held, and lined up the two sides by the potentials at their atoms. The insulator's edges are medians over 6 cells of the glass alone, which PET-MAD quenched and r²SCAN relaxed. They are from PBE0 with 1/ε∞ of exact exchange, in one snapshot of PET-MAD's zero-point and 300 K vibrations. The channel's edges are HSE06's at r²SCAN's lattice, with the valence edge raised as spin–orbit coupling raises r²SCAN's. The code is our DFT code, but for the channel's lattice and spin–orbit shift and the glass's ε∞, which are VASP's.", "check_against_measurements": {"summary": "This method failed its check, against internal photoemission from one group on 12 channels and photoemission from seven groups on silicon. Between channels, a change in the insulator's conduction edge over the channel's valence edge was 0.68 eV off (root mean square), where 0.5 was allowed and predicting no change gives 0.70. A change of insulator was 0.69 eV off for electrons, against 0.64, and 0.87 for holes, against 0.92. Without silica, both were about twice as far off as predicting no change. Against internal photoemission, the conduction edges of insulators other than silica lay 0.5 eV too low on silicon, on average, and 0.5 eV too high on germanium. Barriers for holes were 0.7 eV too high on average, and Al₂O₃'s and HfO₂'s on silicon 0.9 to 2.3 eV too high. Nine of the alloy channels weren't compared, SiGe among them. The channel's gap, which the barrier for electrons subtracts, is unchecked, as are the density, the permittivity and the bonds.", "properties": {}}, "caveats": ["The potential feels no long-range field, and it sets where the ions near the interface end up, and so the interface's dipole. Melting eight pairs again in r²SCAN moved their mean barriers by up to 0.7 eV, and the standard errors leave that out.", "A stack has a gap if r²SCAN gives it over 0.3 eV at its one k-point. The others are averaged in, and the mean is unsound if they are the majority.", "By our own rule, a cell is partly crystallised if its cations' strongest Bragg peak is over half a perfect crystal's. Glassy ones have 0.15 to 0.4 of it, and some lie between.", "The hybrid's gaps of these glasses can miss those of real films by about 2 eV either way. Silica's is 9.9 eV against a measured 8.9 (Afanas'ev and Stesmans, 2000)."], "this_stack": {"electron_barrier_ev": 1.429, "hole_barrier_ev": 2.075, "r2scan_gap_at_one_k_point_ev": 1.803}, "mean_of_all_stacks": {"electron_barrier_ev": 1.154, "hole_barrier_ev": 2.352, "percent_with_a_gap": 100.0}, "partly_crystallised": false, "strongest_bragg_peak_of_the_cations": 0.32, "mean_atom_of_the_channel_faces": {"bonds_to_insulator_anions": 2.062, "bonds_to_insulator_cations": 0.062, "bonds_along_the_face": 0.0, "share_with_under_four_bonds": 0.0}, "largest_force_left_ev_angstrom": 0.178, "quench_ps": 13.8, "structure_from_learned_potential": {"lattice_angstrom": [[11.336, 0.0, 0.0], [0.0, 11.336, 0.0], [0.0, 0.0, 30.325]], "sites_fractional": [["Ga", 0.9721, 0.9652, 0.4629], ["Ga", 0.2545, 0.2571, 0.4717], ["Ga", 0.0503, 0.5321, 0.4715], ["Ga", 0.2499, 0.7588, 0.4614], ["Ga", 0.4549, 0.9662, 0.4722], ["Ga", 0.7795, 0.2684, 0.4596], ["Ga", 0.4688, 0.4755, 0.4778], ["Ga", 0.7663, 0.7506, 0.4646], ["As", 0.1341, 0.3805, 0.4223], ["As", 0.3676, 0.1193, 0.423], ["As", 0.1225, 0.8779, 0.4166], ["As", 0.378, 0.618, 0.4242], ["As", 0.6273, 0.3896, 0.4248], ["As", 0.8799, 0.1193, 0.4162], ["As", 0.619, 0.874, 0.4265], ["As", 0.8847, 0.6142, 0.423], ["Ga", 0.0056, 0.2525, 0.3739], ["Ga", 0.2497, 0.0037, 0.3725], ["Ga", 0.9973, 0.7462, 0.3735], ["Ga", 0.2526, 0.5013, 0.3734], ["Ga", 0.5022, 0.2505, 0.3773], ["Ga", 0.7436, 0.9982, 0.374], ["Ga", 0.5034, 0.7481, 0.376], ["Ga", 0.752, 0.5018, 0.3743], ["As", 0.125, 0.125, 0.3271], ["As", 0.375, 0.375, 0.3271], ["As", 0.125, 0.625, 0.3271], ["As", 0.375, 0.875, 0.3271], ["As", 0.625, 0.125, 0.3271], ["As", 0.875, 0.375, 0.3271], ["As", 0.625, 0.625, 0.3271], ["As", 0.875, 0.875, 0.3271], ["Ga", 0.0, 0.0, 0.2804], ["Ga", 0.25, 0.25, 0.2804], ["Ga", 0.0, 0.5, 0.2804], ["Ga", 0.25, 0.75, 0.2804], ["Ga", 0.5, 0.0, 0.2804], ["Ga", 0.75, 0.25, 0.2804], ["Ga", 0.5, 0.5, 0.2804], ["Ga", 0.75, 0.75, 0.2804], ["As", 0.125, 0.375, 0.2336], ["As", 0.375, 0.125, 0.2336], ["As", 0.125, 0.875, 0.2336], ["As", 0.375, 0.625, 0.2336], ["As", 0.625, 0.375, 0.2336], ["As", 0.875, 0.125, 0.2336], ["As", 0.625, 0.875, 0.2336], ["As", 0.875, 0.625, 0.2336], ["Ga", 0.0, 0.25, 0.1869], ["Ga", 0.25, 0.0, 0.1869], ["Ga", 0.0, 0.75, 0.1869], ["Ga", 0.25, 0.5, 0.1869], ["Ga", 0.5, 0.25, 0.1869], ["Ga", 0.75, 0.0, 0.1869], ["Ga", 0.5, 0.75, 0.1869], ["Ga", 0.75, 0.5, 0.1869], ["As", 0.125, 0.125, 0.1402], ["As", 0.375, 0.375, 0.1402], ["As", 0.125, 0.625, 0.1402], ["As", 0.375, 0.875, 0.1402], ["As", 0.625, 0.125, 0.1402], ["As", 0.875, 0.375, 0.1402], ["As", 0.625, 0.625, 0.1402], ["As", 0.875, 0.875, 0.1402], ["Ga", 0.9961, 0.0062, 0.092], ["Ga", 0.2507, 0.2468, 0.0954], ["Ga", 0.0045, 0.5003, 0.0934], ["Ga", 0.2456, 0.7534, 0.089], ["Ga", 0.5036, 0.9972, 0.0934], ["Ga", 0.7456, 0.257, 0.0943], ["Ga", 0.5012, 0.508, 0.0904], ["Ga", 0.7456, 0.756, 0.0911], ["As", 0.1331, 0.3697, 0.0475], ["As", 0.3805, 0.1276, 0.0504], ["As", 0.1257, 0.896, 0.0428], ["As", 0.3791, 0.6279, 0.0382], ["As", 0.6373, 0.3879, 0.0441], ["As", 0.8693, 0.1425, 0.0457], ["As", 0.6208, 0.8858, 0.0383], ["As", 0.8817, 0.6327, 0.0476], ["Ga", 0.9923, 0.2713, 0.9974], ["Ga", 0.2848, 0.0023, 0.9954], ["Ga", 0.9903, 0.7731, 0.0006], ["Ga", 0.2857, 0.4575, 0.9998], ["Ga", 0.4973, 0.2606, 0.0057], ["Ga", 0.7153, 0.0598, 0.9981], ["Ga", 0.4737, 0.782, 0.9873], ["Ga", 0.7928, 0.4896, 0.9975], ["N", 0.3452, 0.8687, 0.9638], ["O", 0.7077, 0.4193, 0.8242], ["Zr", 0.8922, 0.081, 0.6511], ["Zr", 0.4922, 0.6734, 0.874], ["O", 0.4086, 0.7485, 0.7024], ["Zr", 0.4681, 0.2972, 0.6941], ["Zr", 0.8135, 0.1267, 0.5395], ["O", 0.0778, 0.5281, 0.7924], ["O", 0.2541, 0.0769, 0.7759], ["Zr", 0.761, 0.3396, 0.6128], ["Zr", 0.0762, 0.032, 0.5728], ["Zr", 0.1162, 0.3792, 0.8307], ["O", 0.6005, 0.1663, 0.9734], ["Zr", 0.8483, 0.8205, 0.5595], ["N", 0.3611, 0.4174, 0.6527], ["Zr", 0.5317, 0.2119, 0.5249], ["Zr", 0.7928, 0.4897, 0.8778], ["O", 0.1609, 0.5631, 0.6236], ["O", 0.0358, 0.1745, 0.9529], ["O", 0.579, 0.1985, 0.7326], ["O", 0.2538, 0.9981, 0.8645], ["O", 0.7895, 0.5999, 0.6615], ["O", 0.5448, 0.1107, 0.8087], ["O", 0.2944, 0.4253, 0.8303], ["O", 0.842, 0.2732, 0.6686], ["O", 0.8871, 0.8419, 0.4899], ["Zr", 0.6535, 0.1983, 0.9074], ["O", 0.3073, 0.6845, 0.5594], ["O", 0.2835, 0.7999, 0.6354], ["O", 0.9246, 0.4253, 0.6019], ["Zr", 0.6578, 0.9748, 0.8366], ["Zr", 0.717, 0.5554, 0.7746], ["O", 0.4304, 0.5295, 0.8988], ["O", 0.7288, 0.0492, 0.6364], ["O", 0.476, 0.0536, 0.5236], ["O", 0.3763, 0.2985, 0.7547], ["O", 0.8733, 0.8306, 0.9606], ["Zr", 0.3926, 0.4702, 0.7763], ["Zr", 0.9174, 0.1175, 0.8063], ["O", 0.9854, 0.0796, 0.8672], ["O", 0.9725, 0.0367, 0.5174], ["O", 0.8293, 0.7091, 0.7429], ["O", 0.7371, 0.9639, 0.552], ["O", 0.0875, 0.9364, 0.9324], ["O", 0.4981, 0.2744, 0.8885], ["O", 0.2084, 0.4551, 0.9447], ["Zr", 0.9402, 0.3116, 0.7216], ["O", 0.0328, 0.6998, 0.6835], ["O", 0.0321, 0.2633, 0.7928], ["O", 0.9562, 0.1305, 0.7145], ["N", 0.3058, 0.0966, 0.9427], ["O", 0.4301, 0.9882, 0.6161], ["Zr", 0.1543, 0.1181, 0.9094], ["O", 0.5534, 0.8373, 0.8228], ["O", 0.676, 0.1649, 0.4891], ["O", 0.5985, 0.3428, 0.6492], ["O", 0.3338, 0.8694, 0.4945], ["Zr", 0.016, 0.6587, 0.8392], ["Zr", 0.4565, 0.771, 0.7683], ["O", 0.295, 0.8044, 0.7879], ["N", 0.5073, 0.6145, 0.6307], ["O", 0.0926, 0.6882, 0.9624], ["O", 0.397, 0.3555, 0.972], ["O", 0.7421, 0.15, 0.8467], ["O", 0.6768, 0.2286, 0.5694], ["O", 0.7869, 0.8834, 0.879], ["Zr", 0.0345, 0.3183, 0.5564], ["O", 0.0175, 0.4697, 0.6899], ["N", 0.5135, 0.8216, 0.56], ["O", 0.9113, 0.6436, 0.8979], ["O", 0.5694, 0.758, 0.9346], ["O", 0.7308, 0.6972, 0.5209], ["Zr", 0.3403, 0.6242, 0.6613], ["Zr", 0.9461, 0.578, 0.6366], ["O", 0.6747, 0.4781, 0.5879], ["O", 0.9618, 0.6864, 0.5836], ["O", 0.8803, 0.2862, 0.5087], ["Zr", 0.1775, 0.3911, 0.6567], ["O", 0.1966, 0.2771, 0.8804], ["Zr", 0.6104, 0.9355, 0.6048], ["O", 0.6042, 0.6643, 0.7369], ["O", 0.8558, 0.5956, 0.817], ["O", 0.319, 0.5484, 0.7254], ["N", 0.3686, 0.1416, 0.6822], ["Zr", 0.3389, 0.8657, 0.5677], ["O", 0.0859, 0.823, 0.8578], ["O", 0.7845, 0.073, 0.9416], ["O", 0.9891, 0.4411, 0.874], ["O", 0.4392, 0.2617, 0.5818], ["O", 0.0298, 0.7546, 0.7786], ["O", 0.4064, 0.3222, 0.4906], ["O", 0.4989, 0.5185, 0.5354], ["Zr", 0.6354, 0.6953, 0.671], ["O", 0.0672, 0.4885, 0.5308], ["O", 0.2544, 0.0431, 0.5697], ["Zr", 0.1859, 0.7873, 0.9141], ["Zr", 0.9119, 0.9747, 0.9159], ["O", 0.4613, 0.9452, 0.7411], ["Zr", 0.098, 0.86, 0.6564], ["O", 0.1484, 0.619, 0.8837], ["Zr", 0.749, 0.7335, 0.9223], ["O", 0.5707, 0.4245, 0.7593], ["O", 0.7946, 0.975, 0.7879], ["Zr", 0.382, 0.9214, 0.6787], ["N", 0.9288, 0.1756, 0.5882], ["Zr", 0.3154, 0.1648, 0.6137], ["Zr", 0.0525, 0.5281, 0.9325], ["O", 0.1249, 0.2758, 0.7061], ["Zr", 0.1788, 0.9193, 0.8088], ["O", 0.6737, 0.6368, 0.8698], ["Zr", 0.4237, 0.1112, 0.7599], ["O", 0.5665, 0.021, 0.893], ["O", 0.9335, 0.9163, 0.6884], ["O", 0.1347, 0.6698, 0.4901], ["O", 0.4648, 0.6178, 0.8091], ["O", 0.7472, 0.566, 0.947], ["Zr", 0.5, 0.4358, 0.6043], ["O", 0.8122, 0.2372, 0.7681], ["O", 0.747, 0.3428, 0.9097], ["Zr", 0.1409, 0.6549, 0.5597], ["N", 0.1671, 0.278, 0.6064], ["O", 0.7144, 0.77, 0.6044], ["O", 0.5794, 0.8626, 0.6649], ["Zr", 0.977, 0.6048, 0.7397], ["Zr", 0.1358, 0.091, 0.7226], ["Zr", 0.5922, 0.6683, 0.5623], ["O", 0.9406, 0.9281, 0.6023], ["O", 0.147, 0.2325, 0.5155], ["O", 0.1359, 0.8468, 0.569], ["Zr", 0.357, 0.3706, 0.9019], ["N", 0.2038, 0.9295, 0.7016], ["O", 0.0947, 0.0498, 0.6417], ["O", 0.9364, 0.4208, 0.9736], ["N", 0.0342, 0.9977, 0.7771], ["Zr", 0.6531, 0.2627, 0.7899], ["Zr", 0.9085, 0.8749, 0.7509], ["O", 0.8437, 0.4687, 0.7427], ["O", 0.3529, 0.7889, 0.8842], ["Zr", 0.3968, 0.9712, 0.9067]]}, "structure_after_r2scan": {"lattice_angstrom": [[11.336, 0.0, 0.0], [0.0, 11.336, 0.0], [0.0, 0.0, 30.325]], "sites_fractional": [["Ga", 0.9789, 0.9632, 0.4672], ["Ga", 0.2515, 0.2554, 0.4698], ["Ga", 0.0336, 0.5324, 0.4683], ["Ga", 0.2523, 0.7356, 0.4736], ["Ga", 0.4479, 0.9621, 0.4712], ["Ga", 0.7729, 0.2534, 0.4577], ["Ga", 0.4697, 0.4654, 0.4775], ["Ga", 0.7617, 0.753, 0.4649], ["As", 0.1305, 0.382, 0.4217], ["As", 0.3641, 0.1166, 0.4222], ["As", 0.1288, 0.8663, 0.4221], ["As", 0.3767, 0.6117, 0.4265], ["As", 0.6267, 0.3826, 0.4246], ["As", 0.8855, 0.1126, 0.4166], ["As", 0.6143, 0.8733, 0.4265], ["As", 0.8766, 0.6178, 0.4212], ["Ga", 0.0053, 0.2517, 0.3739], ["Ga", 0.2428, 0.9959, 0.3738], ["Ga", 0.9999, 0.7494, 0.3746], ["Ga", 0.2521, 0.5013, 0.3736], ["Ga", 0.4997, 0.2473, 0.377], ["Ga", 0.7435, 0.9966, 0.3745], ["Ga", 0.4998, 0.7453, 0.3766], ["Ga", 0.749, 0.4997, 0.3738], ["As", 0.125, 0.125, 0.3271], ["As", 0.375, 0.375, 0.3271], ["As", 0.125, 0.625, 0.3271], ["As", 0.375, 0.875, 0.3271], ["As", 0.625, 0.125, 0.3271], ["As", 0.875, 0.375, 0.3271], ["As", 0.625, 0.625, 0.3271], ["As", 0.875, 0.875, 0.3271], ["Ga", 0.0, 0.0, 0.2804], ["Ga", 0.25, 0.25, 0.2804], ["Ga", 0.0, 0.5, 0.2804], ["Ga", 0.25, 0.75, 0.2804], ["Ga", 0.5, 0.0, 0.2804], ["Ga", 0.75, 0.25, 0.2804], ["Ga", 0.5, 0.5, 0.2804], ["Ga", 0.75, 0.75, 0.2804], ["As", 0.125, 0.375, 0.2336], ["As", 0.375, 0.125, 0.2336], ["As", 0.125, 0.875, 0.2336], ["As", 0.375, 0.625, 0.2336], ["As", 0.625, 0.375, 0.2336], ["As", 0.875, 0.125, 0.2336], ["As", 0.625, 0.875, 0.2336], ["As", 0.875, 0.625, 0.2336], ["Ga", 0.0, 0.25, 0.1869], ["Ga", 0.25, 0.0, 0.1869], ["Ga", 0.0, 0.75, 0.1869], ["Ga", 0.25, 0.5, 0.1869], ["Ga", 0.5, 0.25, 0.1869], ["Ga", 0.75, 0.0, 0.1869], ["Ga", 0.5, 0.75, 0.1869], ["Ga", 0.75, 0.5, 0.1869], ["As", 0.125, 0.125, 0.1402], ["As", 0.375, 0.375, 0.1402], ["As", 0.125, 0.625, 0.1402], ["As", 0.375, 0.875, 0.1402], ["As", 0.625, 0.125, 0.1402], ["As", 0.875, 0.375, 0.1402], ["As", 0.625, 0.625, 0.1402], ["As", 0.875, 0.875, 0.1402], ["Ga", 0.9966, 0.0038, 0.0915], ["Ga", 0.2497, 0.2477, 0.0957], ["Ga", 0.0038, 0.4999, 0.0932], ["Ga", 0.2451, 0.7514, 0.0883], ["Ga", 0.5039, 0.996, 0.0934], ["Ga", 0.746, 0.2548, 0.0944], ["Ga", 0.5001, 0.5062, 0.0906], ["Ga", 0.7469, 0.7543, 0.0911], ["As", 0.1283, 0.3662, 0.0476], ["As", 0.377, 0.1255, 0.0514], ["As", 0.1229, 0.891, 0.0413], ["As", 0.3748, 0.6212, 0.0382], ["As", 0.6334, 0.3827, 0.0449], ["As", 0.8658, 0.136, 0.0457], ["As", 0.6214, 0.88, 0.0394], ["As", 0.8791, 0.6282, 0.0472], ["Ga", 0.9871, 0.2649, 0.9984], ["Ga", 0.2826, 0.0008, 0.9968], ["Ga", 0.985, 0.7672, 0.9986], ["Ga", 0.2791, 0.4502, 0.9988], ["Ga", 0.4941, 0.2552, 0.006], ["Ga", 0.7105, 0.0524, 0.9985], ["Ga", 0.475, 0.7735, 0.9901], ["Ga", 0.7873, 0.4811, 0.9987], ["N", 0.3559, 0.871, 0.969], ["O", 0.6834, 0.4007, 0.8248], ["Zr", 0.8682, 0.0681, 0.6559], ["Zr", 0.4791, 0.654, 0.8767], ["O", 0.3689, 0.6997, 0.7093], ["Zr", 0.4607, 0.3098, 0.6985], ["Zr", 0.8004, 0.1059, 0.5392], ["O", 0.0592, 0.5047, 0.7905], ["O", 0.2454, 0.046, 0.7698], ["Zr", 0.7604, 0.3154, 0.6125], ["Zr", 0.0671, 0.0607, 0.5812], ["Zr", 0.099, 0.3582, 0.831], ["O", 0.5938, 0.156, 0.9742], ["Zr", 0.8414, 0.8079, 0.5601], ["N", 0.347, 0.3892, 0.6426], ["Zr", 0.526, 0.195, 0.5213], ["Zr", 0.7752, 0.4705, 0.8781], ["O", 0.1497, 0.5316, 0.6178], ["O", 0.0273, 0.168, 0.9538], ["O", 0.57, 0.1816, 0.7272], ["O", 0.2342, 0.9691, 0.8675], ["O", 0.7874, 0.5593, 0.6605], ["O", 0.5408, 0.0736, 0.8009], ["O", 0.2738, 0.41, 0.8324], ["O", 0.8306, 0.2538, 0.6709], ["O", 0.879, 0.8462, 0.492], ["Zr", 0.6417, 0.1796, 0.9066], ["O", 0.2888, 0.6814, 0.5375], ["O", 0.3227, 0.7422, 0.6282], ["O", 0.9262, 0.4014, 0.6012], ["Zr", 0.6415, 0.9535, 0.8359], ["Zr", 0.7013, 0.5308, 0.7746], ["O", 0.4158, 0.5071, 0.8983], ["O", 0.7071, 0.0292, 0.6408], ["O", 0.4731, 0.0362, 0.5255], ["O", 0.4012, 0.2635, 0.7727], ["O", 0.8598, 0.8154, 0.9605], ["Zr", 0.3917, 0.4387, 0.784], ["Zr", 0.9018, 0.0947, 0.8028], ["O", 0.9706, 0.0604, 0.8645], ["O", 0.9757, 0.0388, 0.5216], ["O", 0.8085, 0.685, 0.7369], ["O", 0.7259, 0.9485, 0.5561], ["O", 0.0678, 0.9214, 0.9315], ["O", 0.4844, 0.2554, 0.8882], ["O", 0.1959, 0.4413, 0.9447], ["Zr", 0.9288, 0.2913, 0.7243], ["O", 0.0173, 0.6791, 0.6803], ["O", 0.0169, 0.2424, 0.792], ["O", 0.9322, 0.1072, 0.7206], ["N", 0.2915, 0.0894, 0.9421], ["O", 0.4216, 0.9685, 0.6207], ["Zr", 0.136, 0.1011, 0.9102], ["O", 0.5357, 0.8133, 0.8253], ["O", 0.6737, 0.145, 0.487], ["O", 0.5901, 0.3229, 0.6495], ["O", 0.3283, 0.872, 0.4956], ["Zr", 0.998, 0.6361, 0.8371], ["Zr", 0.4431, 0.7479, 0.7704], ["O", 0.2811, 0.7808, 0.7916], ["N", 0.5144, 0.5801, 0.6342], ["O", 0.0826, 0.6785, 0.9602], ["O", 0.3892, 0.3458, 0.9727], ["O", 0.7258, 0.1262, 0.8468], ["O", 0.6654, 0.2137, 0.5672], ["O", 0.7705, 0.8613, 0.879], ["Zr", 0.0134, 0.3117, 0.5474], ["O", 0.0124, 0.4472, 0.6893], ["N", 0.5066, 0.7948, 0.5645], ["O", 0.8968, 0.6253, 0.8974], ["O", 0.5604, 0.7373, 0.9369], ["O", 0.7262, 0.6904, 0.5204], ["Zr", 0.3456, 0.5826, 0.6597], ["Zr", 0.9432, 0.554, 0.6344], ["O", 0.6772, 0.4544, 0.5853], ["O", 0.9518, 0.6714, 0.5833], ["O", 0.8704, 0.2758, 0.5082], ["Zr", 0.1619, 0.3556, 0.6518], ["O", 0.1809, 0.2561, 0.8795], ["Zr", 0.599, 0.9101, 0.6091], ["O", 0.5878, 0.6429, 0.7376], ["O", 0.8358, 0.5773, 0.8166], ["O", 0.3457, 0.4653, 0.7223], ["N", 0.3565, 0.1521, 0.6851], ["Zr", 0.3332, 0.8484, 0.567], ["O", 0.0631, 0.8047, 0.8542], ["O", 0.774, 0.0572, 0.9413], ["O", 0.9762, 0.4266, 0.8735], ["O", 0.435, 0.2402, 0.5777], ["O", 0.0063, 0.7259, 0.7759], ["O", 0.4044, 0.3143, 0.4892], ["O", 0.496, 0.5055, 0.536], ["Zr", 0.6437, 0.665, 0.6737], ["O", 0.0477, 0.4781, 0.5272], ["O", 0.2405, 0.0204, 0.576], ["Zr", 0.1661, 0.775, 0.9084], ["Zr", 0.894, 0.9556, 0.9129], ["O", 0.4435, 0.9103, 0.7373], ["Zr", 0.06, 0.8395, 0.6495], ["O", 0.1331, 0.6057, 0.8818], ["Zr", 0.7384, 0.7146, 0.923], ["O", 0.5686, 0.4025, 0.7545], ["O", 0.7831, 0.9484, 0.7882], ["Zr", 0.3646, 0.8646, 0.677], ["N", 0.899, 0.1689, 0.5905], ["Zr", 0.3246, 0.146, 0.6159], ["Zr", 0.0406, 0.5165, 0.9321], ["O", 0.1061, 0.2464, 0.7038], ["Zr", 0.1699, 0.9051, 0.8083], ["O", 0.658, 0.6164, 0.8718], ["Zr", 0.4162, 0.0872, 0.7503], ["O", 0.552, 0.0044, 0.8923], ["O", 0.9051, 0.8937, 0.6865], ["O", 0.1044, 0.6687, 0.4903], ["O", 0.4561, 0.5933, 0.8107], ["O", 0.735, 0.547, 0.9476], ["Zr", 0.5018, 0.4066, 0.6009], ["O", 0.7945, 0.2201, 0.7698], ["O", 0.7372, 0.3229, 0.9098], ["Zr", 0.1311, 0.6368, 0.5599], ["N", 0.1513, 0.2327, 0.6046], ["O", 0.7146, 0.749, 0.6067], ["O", 0.5656, 0.8229, 0.6664], ["Zr", 0.9603, 0.5802, 0.7369], ["Zr", 0.1187, 0.0613, 0.7189], ["Zr", 0.5968, 0.6456, 0.564], ["O", 0.9375, 0.9199, 0.6003], ["O", 0.1414, 0.2327, 0.5129], ["O", 0.1396, 0.8063, 0.5867], ["Zr", 0.3411, 0.3478, 0.9029], ["N", 0.1913, 0.9032, 0.6899], ["O", 0.0587, 0.0398, 0.6491], ["O", 0.9304, 0.4131, 0.9748], ["N", 0.0238, 0.9693, 0.774], ["Zr", 0.6299, 0.2377, 0.7875], ["Zr", 0.8908, 0.8496, 0.7496], ["O", 0.8334, 0.4458, 0.7435], ["O", 0.3407, 0.7699, 0.8899], ["Zr", 0.3848, 0.9569, 0.9095]]}, "definitions": "The barrier for holes is the channel's valence edge less the insulator's, and that for electrons is the insulator's conduction edge less the channel's. By our own rule, the glass's valence edge passes over one filled level for every 20 anions, which in oxides usually puts it 0.2 to 0.7 eV under the highest, and with nitrogen can put it further. Its conduction edge passes over up to as many empty levels that are spread over fewer than ten atoms.", "run_times": ["r²SCAN and HSE06 on the channel's crystal in our DFT code (8 atoms): 46 s on 16 vCPUs (Intel Xeon).", "melt, quench and vibrations of the glass with PET-MAD, 6 runs (99 atoms): 1,173 to 2,043 s each on 4 vCPUs (AMD EPYC, Intel Xeon).", "r²SCAN relaxation of the glass in our DFT code, 6 runs (99 atoms): 108 to 392 s each on 16 vCPUs (AMD EPYC).", "levels of the glass in our DFT code, once with HSE06 and twice with dielectric-dependent PBE0, 6 runs (99 atoms): 217 to 528 s each on 16 vCPUs (AMD EPYC, Intel Xeon).", "melt and quench of the insulator on the channel with PET-MAD, 10 runs (227 atoms): 546 to 1,511 s each on 16 vCPUs (AMD EPYC, Intel Xeon).", "r²SCAN relaxation of the stack in our DFT code, 10 runs (227 atoms): 198 to 579 s each on 16 vCPUs (AMD EPYC, Intel Xeon)."]}